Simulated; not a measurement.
{"formula": "Ba3Fe2ZrO9", "space_group": "P-3m1", "property": "Bader charges", "method": {"name": "r²SCAN+U (U = 2.5 eV on Fe), with Bader's analysis of the density", "program": "our DFT code", "known_error": "In our tests on over 100 crystals, our DFT code's and VASP's mean charges of an element differed by 0.01 e in the median, and by about 0.3 e at most, in perchlorates, where our DFT code's match a calculation with all the electrons."}, "notes": ["Sites are numbered by element in the order of the structure's list, and are given only where an element's atoms differ by 0.05 e or more.", "A Bader charge is not an oxidation state: in a salt it's usually smaller, and in an alloy it also counts how the atoms share the space.", "Our own script averages the atoms' charges, and gives any maximum of the density on a bond between two like atoms of a non-metal or metalloid to those atoms.", "Electrons between the atoms, as in an electride, count as an atom's unless the density has a maximum there.", "The remaining notes are on the crystal's structure and ground state.", "r²SCAN+U can choose the wrong magnetic order, or give one to a crystal that really has none."], "caution": "The crystal's structure or ground state is in some doubt; see the notes after the results.", "values": {"mean_charges_e": {"Ba": 1.58, "Fe": 1.95, "Zr": 2.58, "O": -1.25}, "charges_of_unlike_sites_e": {"O1": -1.17, "O2": -1.28}, "mean_basin_volumes_Å3": {"Ba": 20.7, "Fe": 7.2, "Zr": 9.8, "O": 12.4}}, "structure": {"cell": {"a": 5.709, "c": 6.993}, "sites": [["Ba", "1a", 0, 0, 0], ["Ba", "2d", "1/3", "2/3", 0.3249], ["Fe", "2d", "1/3", "2/3", 0.8351], ["Zr", "1b", 0, 0, 0.5], ["O", "3e", 0.5, 0, 0], ["O", "6i", 0.1718, 0.8282, 0.6742]], "relaxed_in": "r²SCAN+U (U = 2.5 eV on Fe)", "starting_structure": "a calculated one from the Alexandria database"}, "ground_state": {"method": "r²SCAN+U", "program": "our DFT code", "energy_above_hull_meV_per_atom": 41, "magnetic_order": "ferromagnetic"}, "notes_on_the_results": {"notes": ["The remaining notes are on the crystal's structure and ground state.", "The Fe ions lie on a symmetry axis and, by a rough count from the net moment, may have their d level partly filled, and no run started from a Jahn–Teller distortion that alternates from ion to ion. So r²SCAN+U could have missed a gap that needs such a distortion, or an order of the orbitals or charges.", "The crystal comes out as a metal with its U, which suits insulators: a U favours moments, and an order of charges or orbitals that would open a gap can be missed."]}, "run_times": {"this_property": ["Our DFT code, r²SCAN+U single point with Bader charges (15 atoms, 486 k-points, spin-polarised): 31 s on 16 vCPUs (AMD EPYC)."]}}